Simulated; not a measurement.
{"formula": "Ca2AlCrO5", "space_group": "Ima2", "property": "electric field gradients and quadrupole couplings", "method": {"name": "r²SCAN+U (U = 1 eV on Cr)", "program": "dft", "known_error": "In our tests on 74 crystals, none a known magnet or with a U, 83 quadrupole couplings lay typically 10% from the measured ones, but small ones can be far off, and in four salts with nearly degenerate d orbitals Fe's Mössbauer splittings were mostly 1.6 to 3 times too large."}, "notes": ["The gradients are for atoms at rest. Vzz is the tensor's principal value of largest size. A coupling is the size of eQVzz/h, for the isotope's tabulated quadrupole moment Q (Stone, IAEA, INDC(NDS)-0833, 2021). A site's number counts its element's sites in the structure's order.", "The gradients are those of the magnetic state, whose order, uneven filling of the orbitals or slight distortion can give a site a gradient or an asymmetry that the structure's symmetry forbids. Where it makes a site's atoms differ, the largest is given. An NQR line leaves out the hyperfine field of that order, which would split it.", "The remaining notes are on the crystal's structure and ground state.", "In our tests on oxides, the gap in r²SCAN with a U missed measured ones by 0.5 eV on average, and was about as often too wide as too narrow.", "r²SCAN+U can choose the wrong magnetic order, or give one to a crystal that really has none."], "caution": "Some of these results are doubtful; see the notes after them.", "values": {"sites": {"Ca": {"Vzz_1e21_V_per_m2": 2.47, "asymmetry": 0.92, "isotope": "43Ca", "quadrupole_coupling_size_MHz": 2.44, "highest_NQR_line_MHz": 0.475}, "Al": {"Vzz_1e21_V_per_m2": -2.41, "asymmetry": 0.1, "Vzz_axis": "along a", "isotope": "27Al", "quadrupole_coupling_size_MHz": 8.54, "highest_NQR_line_MHz": 2.56}, "Cr": {"Vzz_1e21_V_per_m2": 5.58, "asymmetry": 0.19, "isotope": "53Cr", "quadrupole_coupling_size_MHz": 20.2, "highest_NQR_line_MHz": 10.2}, "O1": {"Vzz_1e21_V_per_m2": 3.51, "asymmetry": 0.71, "isotope": "17O", "quadrupole_coupling_size_MHz": 2.17, "highest_NQR_line_MHz": 0.603}, "O2": {"Vzz_1e21_V_per_m2": 5.39, "asymmetry": 0.02, "isotope": "17O", "quadrupole_coupling_size_MHz": 3.34, "highest_NQR_line_MHz": 1.0}, "O3": {"Vzz_1e21_V_per_m2": 4.46, "asymmetry": 0.39, "isotope": "17O", "quadrupole_coupling_size_MHz": 2.76, "highest_NQR_line_MHz": 0.805}}}, "structure": {"cell": {"a": 14.132, "b": 5.616, "c": 5.336}, "sites": [["Ca", "8c", 0.1078, 0.031, 0], ["Al", "4b", 0.25, 0.578, 0.0391], ["Cr", "4a", 0, 0, 0.4906], ["O", "4b", 0.25, 0.6477, 0.3687], ["O", "8c", 0.0151, 0.7471, 0.243], ["O", "8c", 0.144, 0.0686, 0.474]], "relaxed_in": "r²SCAN+U (U = 1 eV on Cr)", "starting_structure": "a calculated one from the Materials Project"}, "ground_state": {"method": "r²SCAN+U", "program": "dft", "energy_above_hull_meV_per_atom": 2, "magnetic_order": "antiferromagnetic"}, "notes_on_the_results": {"notes": ["By Löwdin's projections, Al's p orbital along the axis of Vzz holds 0.45 electrons, and the two across it 0.42 each on average. These counts move charge from anions to cations, so they compare only between sites with like neighbours, and to about 0.03 electron. In our tests an imbalance of under 0.2 electron followed the gradient poorly.", "Where the asymmetry is near 1, Vzz's sign and axis say little."]}, "run_times": {"this_property": ["r²SCAN+U single point with electric field gradients (18 atoms, 200 k-points, spin-polarised): 30 s on 16 vCPUs (AMD EPYC).", "r²SCAN+U single point (18 atoms, 200 k-points, spin-polarised): 40 s on 16 vCPUs (AMD EPYC).", "Together these used 19 vCPU-minutes."]}}